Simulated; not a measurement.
{"formula": "Li2RuO3", "space_group": "C2/m", "property": "magnetic moments under pressure", "method": {"name": "r²SCAN, from cells of slightly less and more volume with the shape and atoms relaxed, at 0 K", "program": "dft", "known_error": "In our tests of r²SCAN on three strongly magnetic metals, the net moment's fall with pressure was within 12% of the measured one in two of them, but three times too small in YFe₂, and in 29 crystals whose d ln m/d ln V was 1 or more, another meta-GGA found no magnetic order in half, and typically differed by a factor of two in the rest."}, "notes": ["The remaining notes are on the crystal's structure and ground state.", "Without a U, r²SCAN can turn an insulating oxide or halide with moments into a metal.", "r²SCAN can give a metal moments that are too large, or that the real one lacks, and can choose the wrong order."], "caution": "The crystal's structure or ground state is in some doubt; see the notes after the results.", "values": {"log_moment_slope_with_log_volume": 0.05, "hydrostatic_bulk_modulus_GPa": 126}, "structure": {"cell": {"a": 5.156, "b": 8.304, "c": 5.193, "beta": 110.02}, "sites": [["Li", "2a", 0, 0, 0], ["Li", "2d", 0, 0.5, 0.5], ["Li", "4g", 0, 0.3327, 0], ["Ru", "4h", 0, 0.1486, 0.5], ["O", "4i", 0.2526, 0, 0.7653], ["O", "8j", 0.2544, 0.1739, 0.2782]], "relaxed_in": "r²SCAN", "starting_structure": "a calculated one from the Materials Project"}, "ground_state": {"method": "r²SCAN", "program": "dft", "energy_above_hull_meV_per_atom": 0, "magnetic_order": "antiferromagnetic", "kind_of_order_is_decided_in_this_method": false}, "notes_on_the_results": {"notes": ["With 2% less and more volume (steps of 0.02 in ln V), and the shape and atoms relaxed, in the same magnetic order, the pressure changes by +2.64 and −2.40 GPa, which is a bulk modulus of 126 GPa. Each 1% of volume changes a by 0.34%, b by 0.24% and c by 0.49%, and the angles too.", "The integral of the spin density's size, which is 0.17 μB per atom, changes by −0.10% when squeezed and by +0.08% when stretched, so d ln m/d ln V is 0.05.", "The remaining notes are on the crystal's structure and ground state.", "The magnetic order is undecided, since the lowest states are too close to rank with confidence.", "The ground state leaves out spin–orbit coupling, which is strong on Ru, and can change or remove the moments, and with them the order and any gap."]}, "run_times": {"this_property": ["r²SCAN relaxation in a fixed cell, 7 runs (24 atoms, 500 k-points, spin-polarised): from 43 s (3 steps) to 70 s (5 steps) on 16 vCPUs (AMD EPYC), summing to 6.3 min."]}}